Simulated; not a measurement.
{"formula": "SmTe", "space_group": "Fm-3m", "property": "the elastic constants, and the bulk, shear and Young's moduli, in HSE06", "method": {"name": "small strains in HSE06, starting from the crystal as relaxed in HSE06", "program": "dft", "run_in": "HSE06", "as_run": ["The DFT code strained the relaxed crystal in HSE06. Its stresses aren't corrected for its coarse k-mesh, since r²SCAN may not hold this insulator's state."], "in_general": "The crystal is relaxed in HSE06, with D3 dispersion if its ground state is in HSE06+D3 or has layers, chains or molecules, and strained slightly along each independent direction, in its magnetic order. Each cell's atoms are relaxed on a coarse k-mesh, and r²SCAN's change of stress on a fine one corrects for that, except in magnetic, correlated or nearly gapless insulators. The moduli are Hill's means at 0 K. The DFT code relaxes the crystal and each strained cell's atoms, and gives the stresses. Our own scripts combine them and fit the constants.", "caveats": ["Its ground states have the 4f electrons of Sm in the valence, without multiplets, so a moment is a spin moment alone. The real Sm²⁺ ion has no moment in its ground state, since its orbital moment cancels its spin. So the magnetic order here isn't real, though in our tests with r²SCAN+U it moved the gap by 0.5 eV."]}, "notes": ["The DFT code strained the relaxed crystal in HSE06. Its stresses aren't corrected for its coarse k-mesh, since r²SCAN may not hold this insulator's state."], "values": {"bulk_modulus_in_HSE06_in_GPa": 34, "shear_modulus_in_HSE06_in_GPa": 23, "Young's_modulus_in_HSE06_in_GPa": 56}, "structure": {"cell": {"a": 6.643}, "sites": [["Sm", "4a", 0, 0, 0], ["Te", "4b", 0.5, 0.5, 0.5]], "relaxed_in": "HSE06", "starting_structure": "a measured one from the Crystallography Open Database"}, "notes_on_the_results": {"notes": ["Elastic constants in GPa (atoms relaxed under strains of about 1%): C₁₁ = 84.7, C₁₂ = 8.0, C₄₄ = 16.0.", "A polycrystal, by Hill's mean: bulk modulus 33.6 GPa, shear modulus 22.9 GPa, Young's modulus 56.0 GPa, Poisson's ratio 0.22."]}, "run_times": {"this_calculation": ["HSE06 relaxation in a fixed cell for the elastic constants, 3 runs (2 atoms, 9×9×9 k-mesh, spin-polarised, 1 step): 1.9 to 4.2 min each on 16 vCPUs (Intel Xeon), summing to 10 min."]}}